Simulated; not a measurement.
{"formula": "KNa2TlI4", "space_group": "P2/m", "property": "electric field gradients and quadrupole couplings", "method": {"name": "r²SCAN+rVV10", "program": "dft", "known_error": "In our tests on 74 crystals, 83 quadrupole couplings of various elements lay typically 10% from the measured ones, and within 25% four times in five, though small ones can be far off."}, "notes": ["The gradients are for atoms at rest. Vzz is the tensor's principal value of largest size. A coupling is the size of eQVzz/h, for the isotope's tabulated quadrupole moment Q (Stone, IAEA, INDC(NDS)-0833, 2021). A site's number counts its element's sites in the structure's order.", "Spin–orbit coupling is left out, which can move the gradients at and beside Tl and I. In our tests it moved some heavy elements' by next to nothing, and Bi's in Bi₂Se₃ by over half.", "We haven't compared a gradient at Tl with measurement, so the known error doesn't cover it.", "The remaining notes are on the crystal's structure and ground state.", "Without spin–orbit coupling, the gap in r²SCAN+rVV10 of a halide of Tl or Pb is typically about 10% too narrow.", "With spin–orbit coupling a gap in r²SCAN+rVV10 is usually too narrow, so it needn't be nearer the real one than the gap without."], "values": {"sites": {"K": {"Vzz_1e21_V_per_m2": -0.55, "asymmetry": 0.04, "isotope": "39K", "quadrupole_coupling_size_MHz": 0.807, "highest_NQR_line_MHz": 0.404}, "Na1": {"Vzz_1e21_V_per_m2": 0.098, "asymmetry": 0.02, "isotope": "23Na", "quadrupole_coupling_size_MHz": 0.247, "highest_NQR_line_MHz": 0.124}, "Na2": {"Vzz_1e21_V_per_m2": 0.09, "asymmetry": 0.04, "isotope": "23Na", "quadrupole_coupling_size_MHz": 0.227, "highest_NQR_line_MHz": 0.114}, "Tl": {"Vzz_1e21_V_per_m2": -2.53, "asymmetry": 0.14}, "I1": {"Vzz_1e21_V_per_m2": -4.09, "asymmetry": 0.46, "Vzz_axis": "along its bonds to K and Na", "isotope": "127I", "quadrupole_coupling_size_MHz": 68.1, "highest_NQR_line_MHz": 19.7}, "I2": {"Vzz_1e21_V_per_m2": 4.13, "asymmetry": 0.08, "Vzz_axis": "along its bonds to Na and Tl", "isotope": "127I", "quadrupole_coupling_size_MHz": 68.7, "highest_NQR_line_MHz": 20.6}}}, "structure": {"cell": {"a": 8.118, "b": 4.686, "c": 8.334, "beta": 108.95}, "sites": [["K", "1a", 0, 0, 0], ["Na", "1f", 0, 0.5, 0.5], ["Na", "1g", 0.5, 0, 0.5], ["Tl", "1e", 0.5, 0.5, 0], ["I", "2m", 0.2408, 0, 0.7239], ["I", "2n", 0.258, 0.5, 0.2753]], "relaxed_in": "r²SCAN+rVV10", "starting_structure": "a calculated one from the Alexandria database"}, "ground_state": {"method": "r²SCAN+rVV10", "program": "dft", "energy_above_hull_meV_per_atom": 14, "magnetic_order": "none"}, "notes_on_the_results": {"notes": ["By Löwdin's projections, I1's p orbital along the axis of Vzz holds 1.90 electrons, and the two across it 1.83 each on average; I2's p orbital along the axis of Vzz holds 1.83 electrons, and the two across it 1.90 each on average. These counts move charge from anions to cations, so they compare only between sites with like neighbours, and to about 0.03 electron. In our tests an imbalance of under 0.2 electron followed the gradient poorly."]}, "run_times": {"this_property": ["r²SCAN+rVV10 single point with electric field gradients (8 atoms, 120 k-points): 31 s on 4 vCPUs (Intel Xeon).", "r²SCAN+rVV10 single point (8 atoms, 120 k-points): 35 s on 4 vCPUs (Intel Xeon).", "Together these used 4.4 vCPU-minutes."]}}